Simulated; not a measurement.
{"formula": "Rb3PbCe2S6", "space_group": "C2/m", "property": "a calculation that gave no result", "of": {"calculation": "harmonic phonons", "settings": {"functional": "r2SCAN", "listed": true}}, "method": {"name": "harmonic phonons, for the crystal as relaxed in r²SCAN+rVV10", "program": "dft"}, "notes": ["The remaining notes are on the crystal's structure and ground state.", "r²SCAN leaves the 4f electron of trivalent Ce at the Fermi level, which can make an insulator a metal. A partly filled 4f shell has several states in r²SCAN, and a calculation can end in one that is up to 0.1 eV per atom above the lowest.", "r²SCAN+rVV10 can give a metal moments that are too large, or that the real one lacks, and can choose the wrong order."], "caution": "The crystal's structure or ground state is in some doubt; see the notes after the results.", "structure": {"cell": {"a": 7.307, "b": 12.638, "c": 7.937, "beta": 107.8}, "sites": [["Rb", "2a", 0, 0, 0], ["Rb", "4g", 0, 0.3409, 0], ["Pb", "2d", 0, 0.5, 0.5], ["Ce", "4h", 0, 0.1673, 0.5], ["S", "4i", 0.2133, 0, 0.6971], ["S", "8j", 0.2433, 0.3236, 0.7002]], "relaxed_in": "r²SCAN+rVV10", "starting_structure": "a calculated one from the Alexandria database"}, "ground_state": {"method": "r²SCAN+rVV10", "program": "dft", "energy_above_hull_meV_per_atom": 0, "magnetic_order": "antiferromagnetic", "kind_of_order_is_decided_in_this_method": false}, "notes_on_the_results": {"notes": ["It was stopped before it finished.", "The remaining notes are on the crystal's structure and ground state.", "The magnetic order is undecided, since the states that were compared may fill their orbitals differently.", "The ground state's Fermi level lies less than 0.1 eV above a gap of about 0.9 eV, with 2 electrons between them for every 24 atoms, and less than 0.1 eV below a gap of about 0.6 eV, with 2 holes between them for every 24 atoms."]}, "run_times": {"this_calculation": ["r²SCAN+rVV10 single point, 156 runs (spin-polarised): from 6.9 min (24 atoms, 108 k-points) to 3.4 h (48 atoms, 54 k-points) on 16 vCPUs, summing to 161 h.", "r²SCAN+rVV10 single point, 2 runs (48 atoms, 54 k-points, spin-polarised): 65 to 66 min each on 32 vCPUs (Intel Xeon).", "r²SCAN+rVV10 single point, with its SCF unconverged, 45 runs (spin-polarised): from 21 min (24 atoms, 108 k-points) to 3.6 h (48 atoms, 54 k-points) on 16 vCPUs, summing to 86 h.", "Together these used 4021 vCPU-hours."]}}